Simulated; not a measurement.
{"formula": "Cu6Zn3As4S12", "space_group": "R3", "property": "point defect", "of": {"defect": "Ge on As's site", "site": ["As", "3a", 0, 0, 0.3121]}, "method": {"name": "r²SCAN supercell at one k-point, searched from several starting structures in PBEsol, corrected for its size, and set against HSE06's band edges", "program": "VASP 6.6.1, with our DFT code for the band edges and the permittivity, and pydefect 0.10.1 for the correction", "known_error": "Twenty donors' levels were 0.15 eV from measured ones on average, but the seven deeper than 0.1 eV were 0.4 off and the worst 1.4; formation energies were 0.5 eV off for Schottky and Frenkel pairs, nearly all in halides, and a like calculation of neutral oxygen vacancies was 0.8 eV off."}, "notes": ["Only the nearest neighbours are listed, so longer bonds may be left out.", "The remaining notes are on the crystal's structure and ground state.", "r²SCAN puts Cu's and Ag's filled d levels too high, so such a compound's gap is typically 0.6 to 1.1 eV too narrow, and can close."], "caution": "Some of these results are doubtful; see the notes after them.", "values": {"host_band_gap_eV": 1.64, "stable_charges": [0, -1], "transition_levels": [{"charges": "0/-1", "above_valence_band_eV": 0.07, "below_conduction_band_eV": 1.57, "kind": "shallow acceptor"}], "formation_energy_with_fermi_level_at_valence_band_top_eV": {"0": 1.06, "-1": 1.13}, "formation_energy_with_fermi_level_in_mid_gap_eV": 0.31, "growth_for_these_energies": {"favours_the_defect": "most", "chemical_potentials_from_elements_at_0_K_eV": {"Ge": -0.74, "As": 0.0}, "in_equilibrium_with": ["the phases into which the crystal would decompose, in its place", "elemental As", "solid Cu₉As₄S₁₂ (structure by analogy)", "solid Cu₃GeS₄ from Alexandria"]}}, "structure": {"cell": {"a": 13.43, "c": 9.141}, "sites": [["Cu", "9b", 0.037, 0.592, 0], ["Cu", "9b", 0.0526, 0.1674, 0.6776], ["Zn", "9b", 0.1067, 0.3584, 0.9963], ["As", "3a", 0, 0, 0.3121], ["As", "9b", 0.1629, 0.1168, 0.9969], ["S", "9b", 0.0311, 0.5977, 0.7501], ["S", "9b", 0.0453, 0.1694, 0.4274], ["S", "9b", 0.1052, 0.3551, 0.7393], ["S", "9b", 0.1921, 0.1317, 0.7541]], "relaxed_in": "r²SCAN", "starting_structure": "a calculated one from the Materials Cloud three-dimensional crystals database, as copied in the data set Massive Atomic Diversity"}, "ground_state": {"method": "r²SCAN", "program": "our DFT code", "energy_above_hull_meV_per_atom": 32, "magnetic_order": "none"}, "notes_on_the_results": {"notes": ["Charges from +1 to −1 were calculated, in a supercell of 50 atoms whose images lie 9.9 Å apart. There, at one mean-value k-point, away from Γ, VASP relaxed eight defect structures with PBEsol, and then, with r²SCAN, the best at each charge that the defect held. A relaxation stops, often at its first step in the second functional, once it is predicted to gain under 4 meV more in the first or 8 meV in the second, and that gain is counted. One that runs out of steps may have up to 50 meV left. The size correction (after Kumagai and Oba) uses a static permittivity of 12.1 to 12.3 by axis. Of two sites it is on the one that is lowest at a charge of −1, by 0.07 eV in PBEsol. Its other charges were started only there, and on another site its levels may differ.", "Aligned by the mean electrostatic potential, HSE06's valence-band top lies 0.55 eV below r²SCAN's, and its conduction-band bottom 0.16 eV above r²SCAN's, whose gap is 0.93 eV with the supercell's settings. Unless it is said below, a deep level stays put while those edges move, so its depth changes by that edge's shift.", "The level (0/−1) is shallow: no deeper state of its hole was found by a search that began in PBEsol, and a hydrogen-like model with a calculated band mass of 0.76 free-electron masses binds it by roughly 0.069 eV.", "At a charge of −1, it has 3 S at 2.36 Å, where As had 3 S at 2.30 Å.", "These energies put the crystal 32 meV per atom above its competing phases of other formulas, so it is taken as level with them, which narrows the chemical potentials' range or fixes them.", "With the Fermi level less than 0.50 eV below the conduction-band bottom its energy is below zero, so it would form until it had pushed the Fermi level back."]}, "run_times": {"this_property": ["Our DFT code, r²SCAN single point (25 atoms, 3×3×3 k-mesh): 21 s on 4 vCPUs (AMD EPYC).", "Our DFT code, HSE06 single point with band energies (25 atoms, 28 k-points, bands at 2 k-points): 4.5 min on 16 vCPUs (AMD EPYC).", "Our DFT code, r²SCAN single point with band energies (25 atoms, 54 k-points, bands at 4 k-points): 17 s on 16 vCPUs (AMD EPYC).", "Our DFT code, r²SCAN DFPT Γ-point phonons, permittivity and Born charges with their ground state (25 atoms, 4×4×4 k-mesh, further k-points of its own for the field's response): 6.5 min on 16 vCPUs (AMD EPYC).", "pydefect, finite-size charge corrections, 7 runs: 2 to 3 s each on 4 vCPUs (AMD EPYC), summing to 15 s.", "Its runs, timed or not, include those on the perfect crystal, and any on an element, but not those behind its hull of competing phases."]}}